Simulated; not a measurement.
{"formula": "CaFe2PN", "space_group": "Cmcm", "property": "magnetic ground state among collinear orders", "method": {"name": "r²SCAN", "program": "dft", "known_error": "On metals of V to Ni other than oxides and halides in our tests, it told rightly whether a magnet has a net moment or is an antiferromagnet in 82 of 96, made strong magnets' net moments 14% too large on average, and gave moments to 13 of 22 that have no magnetic order. Its competing phases and elements may have used any of our builds. Put on one zero, their energies agreed within 0.13 meV per atom in nine of ten, but about one magnetic run in fifty ended in another state."}, "notes": ["The moments are spins alone, and a site's is that within a sphere whose radius is about 0.4 of its atom's shortest bond.", "Plain r²SCAN's moments in the antiferromagnetic metals that we tested were about right where the measured ones are large, but 1 to 2 μB too high where those are about 2 μB or less. Plain r²SCAN also gives moments, small or large, to many metals that have no magnetic order.", "r²SCAN puts the magnetic metals Cr, Fe and Co too low in energy beside many of their compounds, so this crystal's energy above the hull may be too high."], "caution": "Some of these results are doubtful; see the notes after them.", "values": {"magnetic_order": "antiferromagnetic", "kind_of_order_is_decided_in_this_method": true, "net_moment_μB_per_formula_unit": 0.0, "site_moments_μB": {"Fe": [2.38, -2.38]}, "list_of_orders": [{"order": "the ground state's order (spins opposed in none of the Fe–Fe pairs at 2.63 Å, all at 2.76 Å and all at 3.65 Å)", "energy_meV_per_magnetic_atom": -375}, {"order": "spins opposed in none of the Fe–Fe pairs at 2.63 Å, none at 2.76 Å and all at 3.65 Å", "energy_meV_per_magnetic_atom": -163}, {"order": "spins opposed in all of the Fe–Fe pairs at 2.63 Å, none at 2.76 Å and all at 3.65 Å", "energy_meV_per_magnetic_atom": -139}, {"order": "spins opposed in none of the Fe–Fe pairs at 2.63 Å, all at 2.76 Å and none at 3.65 Å", "energy_meV_per_magnetic_atom": -139}, {"order": "parallel spins", "energy_meV_per_magnetic_atom": 0}]}, "structure": {"cell": {"a": 3.543, "b": 10.793, "c": 6.945}, "sites": [["Ca", "4c", 0, 0.4623, 0.25], ["Fe", "8f", 0, 0.166, 0.051], ["P", "4c", 0, 0.7346, 0.25], ["N", "4a", 0, 0, 0]], "relaxed_in": "r²SCAN", "starting_structure": "a calculated one from the Alexandria database"}, "ground_state": {"method": "r²SCAN", "program": "dft", "energy_above_hull_meV_per_atom": 5}, "notes_on_the_results": {"notes": ["By their coarse meshes of k-points, the list's energies can be several meV off.", "Spins are parallel out to 2.63 Å, and opposed in all of the Fe–Fe pairs at 2.76 Å and in none at 3.54 Å. The pairs that N bridges at over 140° are Fe–N–Fe at 3.65 Å (180°), all opposed.", "This is the lowest state found from 26 collinear starts. The list's distances and energies, per Fe, are from rougher runs with fewer k-points, on one structure close to the final one. With the two compared states relaxed and with the full k-points, this state lies 339 meV per Fe below parallel spins. The list leaves out further states, from −107 up.", "The ground state's bands, in r²SCAN, touch or overlap only slightly, and that functional can close a real gap."]}}